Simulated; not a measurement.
{"formula": "Pb5Zr2Ti3O15", "space_group": "Pmm2", "property": "band gap under pressure", "method": {"name": "r²SCAN, from cells of slightly less and more volume with the shape and atoms relaxed, at 0 K", "program": "dft", "known_error": "In our tests of r²SCAN on nine mostly stiff crystals without moments, the gap's dE/d ln V was on average 1.0 eV from the measured one and its dE/dP 7 meV per GPa, though a soft crystal's error per GPa can be many times that."}, "notes": ["The slopes leave out spin–orbit coupling, which can change them.", "The remaining notes are on the crystal's structure and ground state.", "The gap in r²SCAN is typically 20 to 30% too narrow, by our tests."], "caution": "Some of these results are doubtful; see the notes after them.", "structure": {"cell": {"a": 3.986, "b": 19.749, "c": 4.356}, "sites": [["Pb", "1a", 0, 0, 0], ["Pb", "2g", 0, 0.2096, -0.0001], ["Pb", "2g", 0, 0.4034, -0.0016], ["Zr", "2h", 0.5, 0.1049, 0.4406], ["Ti", "1d", 0.5, 0.5, 0.447], ["Ti", "2h", 0.5, 0.3066, 0.4475], ["O", "1b", 0, 0.5, 0.3573], ["O", "1c", 0.5, 0, 0.3588], ["O", "1d", 0.5, 0.5, 0.8467], ["O", "2g", 0, 0.1051, 0.3404], ["O", "2g", 0, 0.3064, 0.3561], ["O", "2h", 0.5, 0.1039, 0.89], ["O", "2h", 0.5, 0.2108, 0.3495], ["O", "2h", 0.5, 0.3062, 0.8479], ["O", "2h", 0.5, 0.4034, 0.3455]], "relaxed_in": "r²SCAN", "starting_structure": "a calculated one from the Materials Project"}, "values": {"gap_slope_with_pressure_meV_per_GPa": -17.1, "gap_slope_with_log_volume_eV": 1.36, "least_direct_gap_slope_with_log_volume_eV": 1.31, "hydrostatic_bulk_modulus_GPa": 79.3}, "ground_state": {"method": "r²SCAN", "program": "dft", "energy_above_hull_meV_per_atom": 27, "band_gap_eV": 2.42, "band_gap_with_spin_orbit_eV": 2.4, "magnetic_order": "none"}, "notes_on_the_results": {"notes": ["With 2% less and more volume (steps of 0.02 in ln V), and the shape and atoms relaxed, the pressure changes by +1.85 and −1.32 GPa, which is a bulk modulus of 79.3 GPa. Each 1% of volume changes a by 0.00%, b by 0.01% and c by 0.99%.", "The r²SCAN gap changes by −26 meV when squeezed and by +28 meV when stretched, so dE/d ln V is 1.36 eV and dE/dP is −17.1 meV per GPa.", "The least direct gap changes by −26 meV when squeezed and by +27 meV when stretched, so its dE/d ln V is 1.31 eV and its dE/dP is −16.5 meV per GPa.", "Its elastic constants didn't settle whether the structure is mechanically stable, and these results are for it with its symmetry kept."]}, "run_times": {"this_property": ["r²SCAN relaxation in a fixed cell, 8 runs (25 atoms, 112 k-points): from 38 s (4 steps) to 70 s (8 steps) on 16 vCPUs, summing to 7.9 min.", "r²SCAN single point with band energies, 3 runs (25 atoms, 30 k-points, bands at 43 k-points): 17 to 20 s each on 16 vCPUs (AMD EPYC), summing to 56 s.", "Together these used 2.4 vCPU-hours."]}}